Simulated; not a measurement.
{"formula": "RbTaBr6", "space_group": "F-43m", "property": "spin–orbit splittings at the band edges", "method": {"name": "r²SCAN with spin–orbit coupling", "program": "dft", "known_error": "In our tests on 11 semiconductors with no atom heavier than tellurium, r²SCAN's split-off energies were typically 5% under the measured ones (in Carrier and Wei, arXiv:cond-mat/0403409), while its gaps are usually too narrow, and its spin splittings have had only one test against measurement (Sakano et al., arXiv:1205.3005)."}, "notes": ["The bands, and so the gap, were made self-consistent with spin–orbit coupling, with no atom moved.", "The remaining notes are on the crystal's structure and ground state.", "The gap of a halide in r²SCAN+rVV10 is typically 25 to 35% too narrow, by our tests.", "With spin–orbit coupling a gap in r²SCAN+rVV10 is usually too narrow, so it needn't be nearer the real one than the gap without."], "caution": "Some of these results are doubtful; see the notes after them.", "values": {"r²SCAN_gap_without_the_coupling_eV": 2.07, "r²SCAN_gap_with_the_coupling_eV": 1.91, "valence_top_at": "Γ", "conduction_bottom_at": "Γ", "valence_spin_splitting_meV": 0, "conduction_spin_splitting_meV": 0}, "structure": {"cell": {"a": 10.421}, "sites": [["Rb", "4a", 0, 0, 0], ["Ta", "4c", 0.25, 0.25, 0.25], ["Br", "24g", 0.0084, 0.25, 0.25]], "relaxed_in": "r²SCAN+rVV10", "starting_structure": "a calculated one, made by putting other elements into a structure from the Materials Project or the Crystallography Open Database and relaxing it with the learned potential PET-OMat"}, "ground_state": {"method": "r²SCAN+rVV10", "program": "dft", "energy_above_hull_meV_per_atom": 27, "magnetic_order": "none"}, "notes_on_the_results": {"notes": ["Without the coupling, the valence edge at Γ is a threefold level. With it, the second pair of levels there lies under 1 meV lower than the first, and the third 269 meV lower. The closest fit to one threefold level has a split-off energy of 269 meV. That doesn't count as a value, since without the coupling another level lies 433 meV lower, and the coupling here may be strong enough to mingle the two.", "Without the coupling, the conduction edge isn't a threefold level that lies clear of the other bands, so it gets no split-off energy.", "Spins at the valence edge: the band's two branches lie within 1 meV of each other. At Γ the level is fourfold, or nearly, so no one linear coefficient describes it.", "Spins at the conduction edge: the band's two branches lie within 1 meV of each other. At Γ the level is fourfold, or nearly, so no one linear coefficient describes it.", "The remaining notes are on the crystal's structure and ground state.", "The crystal lies 27 meV per atom above another structure of this formula, one from OQMD in space group C2/c."]}, "run_times": {"this_property": ["r²SCAN single point, 2 runs (8 atoms): 7 s (3×3×3 k-mesh) and 7 s (5×5×5 k-mesh) on 4 vCPUs (Intel Xeon).", "r²SCAN single point with band energies, 2 runs (8 atoms, 3×3×3 k-mesh): 8 s (bands at 6 k-points) and 11 s (bands at 21 k-points) on 4 vCPUs (Intel Xeon).", "r²SCAN+SOC single point with band energies (8 atoms, 3×3×3 k-mesh, with a search for the band edges over many further k-points): 11 s on 16 vCPUs (AMD EPYC).", "Together these used 5.1 vCPU-minutes."]}}